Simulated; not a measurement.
{"formula": "BiGaRh2S6", "space_group": "P2_1/m", "property": "Seebeck coefficient against doping and temperature", "of": {"carriers": "electrons"}, "method": {"name": "Boltzmann equation at a constant relaxation time, on r²SCAN's bands with spin–orbit coupling", "program": "The DFT code and BoltzTraP2 26.3.1", "known_error": "In our tests on 18 doped crystals with gaps under 1 eV in r²SCAN, it missed 76 measured coefficients by 24 μV/K in the median, and nine in ten by under 100."}, "notes": ["BoltzTraP2 interpolated the bands from 216 k-points that symmetry leaves distinct, and misses further points near the edges by about 2 meV.", "Each mass is that of one parabolic band with as many electrons and the same conductivity or Seebeck coefficient. Those are of the electrons alone, and count the undoped crystal's own among them.", "The values without an axis are for grains of all orientations side by side. In so low a symmetry the axes are the conductivity's principal ones, which are found anew at each doping and temperature.", "While one sign of carrier conducts, the coefficient depends on how the relaxation time changes with energy, and not on its length. The second set of values has scattering in proportion to the density of states, which in doped crystals missed measurements by more, nearly always falling short, and sometimes had the wrong sign.", "The highest power factor is sought among the dopings of 10¹⁷ to 10²¹ per cm³ that give the coefficient the carriers' own sign, and leave the Fermi level within 0.5 eV of the gap.", "Doping only moves the Fermi level in the static crystal's bands, which is crude at 10²¹ per cm³. Phonon drag and polarons are left out, and whether the crystal can be so doped or so heated isn't calculated."], "caution": "Some of these results are doubtful; see the notes after them.", "values": {"net_doping_per_cm3": [1e+18, 1e+19, 1e+20, 1e+21], "seebeck_coefficient_microvolt_per_K": {"300 K": [-604, -405, -209, -50], "600 K": [-663, -477, -280, -101], "900 K": [-158, -459, -322, -134]}, "seebeck_coefficient_with_scattering_by_density_of_states_microvolt_per_K": {"300 K": [-574, -376, -181, -1], "600 K": [-613, -436, -238, -50], "900 K": [17, -381, -279, -90]}, "seebeck_coefficient_by_axis_microvolt_per_K": {"best conducting": {"300 K": [-604, -406, -209, -49], "600 K": [-665, -474, -277, -95], "900 K": [-247, -470, -317, -126]}, "second": {"300 K": [-601, -402, -205, -28], "600 K": [-646, -461, -263, -74], "900 K": [-76, -438, -301, -114]}, "third": {"300 K": [-624, -427, -244, -157], "600 K": [-732, -586, -392, -200], "900 K": [-65, -468, -412, -201]}}, "conductivity_over_relaxation_time_1e18_per_ohm_m_s": {"300 K": [0.025, 0.25, 2.5, 16], "600 K": [0.019, 0.19, 1.8, 13], "900 K": [0.068, 0.16, 1.4, 11]}, "conductivity_over_relaxation_time_by_axis_1e18_per_ohm_m_s": {"best conducting": {"300 K": [0.043, 0.43, 4.2, 28], "600 K": [0.033, 0.32, 3.1, 23], "900 K": [0.1, 0.26, 2.3, 18]}, "second": {"300 K": [0.03, 0.3, 2.9, 17], "600 K": [0.021, 0.21, 2.0, 13], "900 K": [0.073, 0.16, 1.4, 10]}, "third": {"300 K": [0.0028, 0.028, 0.26, 3.8], "600 K": [0.0039, 0.037, 0.38, 5.0], "900 K": [0.03, 0.054, 0.46, 5.1]}}, "undoped_seebeck_coefficient_microvolt_per_K": {"600 K": -83, "900 K": -52}, "undoped_seebeck_coefficient_with_scattering_by_density_of_states_microvolt_per_K": {"600 K": 180, "900 K": 114}, "undoped_seebeck_coefficient_by_axis_microvolt_per_K": {"best conducting": {"600 K": -306, "900 K": -148}, "second": {"600 K": 78, "900 K": 48}, "third": {"600 K": 164, "900 K": 2}}, "undoped_conductivity_over_relaxation_time_1e18_per_ohm_m_s": {"600 K": 0.0031, "900 K": 0.066}, "undoped_conductivity_over_relaxation_time_by_axis_1e18_per_ohm_m_s": {"best conducting": {"600 K": 0.0042, "900 K": 0.093}, "second": {"600 K": 0.0039, "900 K": 0.074}, "third": {"600 K": 0.0013, "900 K": 0.03}}, "undoped_carriers_of_each_sign_per_cm3": {"600 K": 8.8e+16, "900 K": 2.4e+18}, "fermi_level_above_the_conduction_band_bottom_eV": {"300 K": [-0.13, -0.07, 0.0, 0.12], "600 K": [-0.3, -0.19, -0.06, 0.1], "900 K": [-0.42, -0.32, -0.15, 0.06]}, "conductivity_mass_in_electron_masses": {"300 K": [1.1, 1.1, 1.1, 1.7], "600 K": [1.5, 1.5, 1.5, 2.1], "900 K": [2.0, 2.0, 2.0, 2.6]}, "seebeck_mass_in_electron_masses": {"300 K": [2.3, 2.3, 2.2, 1.7], "600 K": [2.0, 2.0, 2.0, 1.8], "900 K": [1.9, 1.9, 1.9, 1.7]}, "highest_power_factor_over_relaxation_time_1e10_W_per_m_K2_s": {"300 K": 11, "600 K": 18, "900 K": 22}, "doping_at_that_power_factor_per_cm3": {"300 K": 2e+20, "600 K": 3e+20, "900 K": 5e+20}, "seebeck_coefficient_at_that_power_factor_microvolt_per_K": {"300 K": -174, "600 K": -179, "900 K": -185}, "gap_of_these_bands_eV": 0.82}, "structure": {"cell": {"a": 10.569, "b": 3.668, "c": 11.506, "beta": 116.11}, "sites": [["Bi", "2e", 0.097, 0.25, 0.3704], ["Ga", "2e", 0.6622, 0.25, 0.9172], ["Rh", "2e", 0.2508, 0.25, 0.7552], ["Rh", "2e", 0.4568, 0.25, 0.3543], ["S", "2e", 0.0492, 0.25, 0.7996], ["S", "2e", 0.2504, 0.25, 0.1447], ["S", "2e", 0.457, 0.25, 0.7223], ["S", "2e", 0.6343, 0.25, 0.5693], ["S", "2e", 0.6398, 0.25, 0.1034], ["S", "2e", 0.8554, 0.25, 0.3921]], "relaxed_in": "r²SCAN", "starting_structure": "a calculated one from the Open Quantum Materials Database"}, "ground_state": {"method": "r²SCAN", "program": "dft", "energy_above_hull_meV_per_atom": 3, "magnetic_order": "none"}, "notes_on_the_results": {"notes": ["The undoped crystal's own electrons and holes change the coefficient by 10 μV/K or more up to 10¹⁸ per cm³ at 600 K and up to 10¹⁹ at 900 K, and the second set's often at heavier doping and lower temperature too. Those values hang on the gap, and on giving electrons and holes the same relaxation time. r²SCAN usually makes a gap too narrow. HSE06 gives these bands a gap of 1.55 eV.", "The bands have a gap of 0.82 eV, against a gap of 0.86 eV without spin–orbit coupling.", "Within 0.3 eV of their bottom, the conduction bands have minima at a point near k = (0.19, 0.3, −0.17) (2 valleys), at a point near k = (0.5, 0.36, −0.5) (2 valleys, 0.15 eV higher), at the zone-boundary point k = (0.5, 0.5, 0) (one valley, 0.19 eV higher) and at a point near k = (0.5, 0.22, 0) (2 valleys, 0.29 eV higher). Here k is in the reciprocal axes of the conventional cell. Valleys with a barrier of under 15 meV between them count as one.", "The undoped values hang on the gap, and the coefficient above all on the assumption that electrons and holes have the same relaxation time. At 600 and 900 K the two sets disagree even in its sign, so the bands alone don't settle it. At 600 K they hold only for a perfect crystal, since a real one's defects can outnumber so few carriers. At 300 K the gap is too wide for the sums to give them.", "The remaining notes are on the crystal's structure and ground state.", "Spin–orbit coupling narrows the gap in r²SCAN little, if at all. In our tests on such compounds of Pb, Bi or Po, that gap was typically 20 to 30% narrower than HSE06's, which may itself be too wide."]}, "run_times": {"this_property": ["r²SCAN+SOC single point with band energies, 3 runs (20 atoms, 48 k-points): from 45 s (bands at 56 k-points) to 2.0 min (bands at 167 k-points) on 16 vCPUs (Intel Xeon), summing to 3.5 min.", "BoltzTraP2, band interpolation and Boltzmann transport (20 atoms, 16 bands, 216 irreducible k-points): 4 s on 4 vCPUs (AMD EPYC).", "BoltzTraP2, band interpolation and search for valleys (20 atoms, 16 bands, 216 irreducible k-points): 3 s on 4 vCPUs (AMD EPYC).", "Together these used 57 vCPU-minutes."]}}